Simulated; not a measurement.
{"formula": "Li3IO4", "space_group": "Pmn2_1", "property": "effective masses", "method": {"name": "r²SCAN without spin–orbit coupling or phonons, as the bare bands' conductivity masses, averaged over each edge's carriers at 300 K", "program": "The DFT code and BoltzTraP2 26.3.1", "known_error": "We have no test on bands as narrow as its holes', whose masses depend strongly on the functional, and whose real carriers often hop as small polarons, while in our tests the electrons' masses of 12 semiconductors were 8% off HSE06's."}, "notes": ["A carrier's mass is the harmonic mean over directions.", "The distance to the next band is the least at one k-point, among the states within 0.1 eV of the edge.", "Spin–orbit coupling on its heavy atoms can change the masses markedly.", "Coordinates of k are in the reciprocal axes of the conventional cell.", "The remaining notes are on the crystal's structure and ground state.", "The gap in r²SCAN is typically 20 to 30% too narrow, by our tests."], "structure": {"cell": {"a": 6.409, "b": 5.624, "c": 5.486}, "sites": [["Li", "2a", 0, 0.1991, 0], ["Li", "4b", 0.2414, 0.3442, 0.4954], ["I", "2a", 0, 0.8411, 0.3909], ["O", "2a", 0, 0.1822, 0.3573], ["O", "2a", 0, 0.8446, 0.0481], ["O", "4b", 0.2469, 0.3376, 0.8564]], "relaxed_in": "r²SCAN", "starting_structure": "a calculated one from the Alexandria database"}, "values": {"electron_mass_mₑ": 1.5, "electron_masses_by_direction_mₑ": {"along c": 0.81, "along a": 1.8, "along b": 5.9}, "electron_density_of_states_mass_mₑ": 3.1, "effective_density_of_conduction_states_at_300_K_per_cm3": 1.3e+20, "conduction_bottom_at": "zone-boundary point k = (0.5, 0, 0.5)", "distance_to_the_next_conduction_band_eV": 0.0, "hole_mass_mₑ": 5.0, "hole_masses_by_direction_mₑ": {"along a": 2.5, "along b": 7.7, "along c": 16}, "hole_density_of_states_mass_mₑ": 9.3, "effective_density_of_valence_states_at_300_K_per_cm3": 7.1e+20, "valence_top_at": "near k = (0.42, 0.5, 0)", "distance_to_the_next_valence_band_eV": 0.0}, "ground_state": {"method": "r²SCAN", "program": "dft", "energy_above_hull_meV_per_atom": 121, "magnetic_order": "none"}, "notes_on_the_results": {"notes": ["Two bands meet at the conduction bottom, to within 5 meV."]}, "run_times": {"this_property": ["r²SCAN single point with band energies, 2 runs (16 atoms, 48 k-points): 11 s (bands at 1 k-point) and 27 s (bands at 63 k-points) on 4 vCPUs (Intel Xeon).", "r²SCAN single point with band energies, 4 runs (16 atoms, 48 k-points): from 11 s (bands at 281 k-points) to 32 s (bands at 320 k-points) on 16 vCPUs (Intel Xeon), summing to 83 s.", "BoltzTraP2, band interpolation and Boltzmann transport (16 atoms, 6 bands, 553 irreducible k-points): 6 s on 4 vCPUs (Intel Xeon).", "Together these used 25 vCPU-minutes."]}}